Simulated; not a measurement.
{"formula": "TbFe4P12", "space_group": "Im-3", "property": "Bader charges", "method": {"name": "r²SCAN, with Bader's analysis of the density", "program": "our DFT code", "known_error": "In our tests on ten compounds of lanthanides with 4f in the core, our DFT code's charge on the lanthanide was 0.03 to 0.08 e higher than VASP's, and no other element's differed by more."}, "notes": ["A Bader charge is not an oxidation state: in a salt it's usually smaller, and in an alloy it also counts how the atoms share the space.", "Our own script averages the atoms' charges, and gives any maximum of the density on a bond between two like atoms of a non-metal or metalloid to those atoms.", "Electrons between the atoms, as in an electride, count as an atom's unless the density has a maximum there.", "The remaining notes are on the crystal's structure and ground state.", "Tb is calculated as trivalent, with its 4f electrons held in the core, so their moment and levels are left out. Its PAW file is pslibrary's, regenerated with an added f projector that was set by agreement with VASP.", "r²SCAN puts the magnetic metals Cr, Fe and Co too low in energy beside many of their compounds, so one that has been made can seem unstable, most of all where that element is among its competing phases."], "structure": {"cell": {"a": 7.758}, "sites": [["Tb", "2a", 0, 0, 0], ["Fe", "8c", 0.25, 0.25, 0.25], ["P", "24g", 0, 0.15, 0.3522]], "relaxed_in": "r²SCAN", "starting_structure": "a calculated one from the Materials Project"}, "values": {"mean_charges_e": {"Tb": 1.76, "Fe": 0.27, "P": -0.24}, "mean_basin_volumes_Å3": {"Tb": 14.9, "Fe": 10.0, "P": 14.9}}, "ground_state": {"method": "r²SCAN", "program": "our DFT code", "energy_above_hull_meV_per_atom": 24, "magnetic_order_without_4f_moments": "none"}, "run_times": {"this_property": ["Our DFT code, r²SCAN single point with Bader charges (17 atoms, 8×8×8 k-mesh): 60 s on 4 vCPUs (AMD EPYC)."]}}